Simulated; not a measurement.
{"formula": "Ag2ZnSnTe2S2", "space_group": "Fmm2", "property": "surface energy and work function", "of": {"face": "(0 1 0)", "terminations": ["ZnSnS2, with Te at 2.01 Å beneath it as cut", "Te, with 2 Ag at 0.13 Å beneath it as cut"]}, "method": {"name": "r²SCAN+rVV10 on a slab", "program": "dft", "known_error": "In our r²SCAN tests, work functions were 0.2 eV too low on average and up to 0.7 (37 faces of 16 crystals), and five elements' mean surface energies within 21% of measurement; compounds' are untested."}, "notes": ["The surface stress is rough: in our test on one face of a metal, it went from 0.8 to 1.9 N/m with the mesh and the thickness.", "The cut breaks 4.0 Ag–S (2.51 Å), 2.0 Sn–Te (2.74 Å) and 2.0 Zn–Te (2.64 Å) bonds per nm², for the two new faces together.", "The slab's two sides differ, so its energy and stress are their means, and any pair of numbers is in the order of the terminations.", "The slab is bare and stoichiometric. A learned potential (PET-OMat) chose its cut and starting positions, from which r²SCAN+rVV10 relaxed it, with its middle held. A reconstruction may have been missed, and no other thickness was tried.", "The values leave out spin–orbit coupling.", "The remaining notes are on the crystal's structure and ground state.", "r²SCAN+rVV10 puts Cu's and Ag's filled d levels too high, so such a compound's gap is typically 0.6 to 1.1 eV too narrow, and can close."], "caution": "Some of these results are doubtful; see the notes after them.", "structure": {"cell": {"a": 8.039, "b": 8.58, "c": 12.425}, "sites": [["Ag", "8b", 0.25, 0.25, 0], ["Zn", "4a", 0, 0, 0.2076], ["Sn", "4a", 0, 0, 0.7222], ["Te", "8c", 0, 0.2347, 0.3451], ["S", "8d", 0.2492, 0, 0.1051]], "relaxed_in": "r²SCAN+rVV10", "starting_structure": "a calculated one from the Open Quantum Materials Database", "slab": {"atoms": 24, "thickness_A": 12.9, "surface_cell": {"a": 7.4, "b": 7.4, "gamma": 114.2}}}, "values": {"mean_surface_energy_J_per_m2": 0.39, "work_function_eV": [5.49, 5.11], "mean_tensile_surface_stress_averaged_over_directions_N_per_m": 1.2, "outer_atoms_move_out_from_slab_middle_A": [{"Zn": -0.39, "Sn": 0.4, "S": 0.04}, {"Te": -0.07}]}, "ground_state": {"method": "r²SCAN+rVV10", "program": "dft", "energy_above_hull_meV_per_atom": 114, "magnetic_order": "none"}, "notes_on_the_results": {"notes": ["Relaxing moves Ag atoms by up to 1.1 Å, so the values are of a face that has rearranged, and may no longer end as it was cut.", "The atoms of so soft a crystal can stay where the learned potential left them, with forces under the limit, so the outer atoms' moves are unsure."]}, "run_times": {"this_property": ["The learned potential PET-OMat, first guess at the structure, which DFT may not use (8 atoms): 7 s on 4 vCPUs (Intel Xeon).", "The learned potential PET-OMat, screening and relaxations of candidate slabs, 3 runs (at most 112 atoms): from 75 s (1 face) to 6.3 min (13 faces) on 16 vCPUs (AMD EPYC), summing to 9.3 min.", "r²SCAN+rVV10 relaxation in a fixed cell, 5 runs (cell with vacuum): from 50 s (24 atoms, 25 k-points, 6 steps) to 6.0 min (48 atoms, 28 k-points, 10 steps) on 16 vCPUs (AMD EPYC), summing to 14 min.", "r²SCAN+rVV10 single point, 4 runs: from 73 s (8 atoms, 1,100 k-points) to 3.1 min (8 atoms, 1,040 k-points) on 4 vCPUs, summing to 7.5 min.", "r²SCAN+rVV10 single point, 6 runs: from 73 s (24 atoms, 100 k-points, cell with vacuum) to 3.0 min (48 atoms, 50 k-points, cell with vacuum) on 16 vCPUs (AMD EPYC), summing to 12 min.", "r²SCAN+rVV10 single point with band energies, 2 runs (cell with vacuum): 2.1 min (24 atoms, 80 k-points, bands at 29 k-points) and 4.1 min (48 atoms, 40 k-points, bands at 22 k-points) on 16 vCPUs (AMD EPYC).", "Together these used 12 vCPU-hours.", "These runs were for 5 cuts of its faces together."]}}